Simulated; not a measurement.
{"formula": "K6CdF8", "space_group": "Fm-3m", "property": "relaxed structure and formation energy", "method": {"name": "r²SCAN", "program": "dft", "known_error": "On oxides and halides in our tests, it missed measured formation enthalpies by 0.07 eV per atom and volumes by 1% on average. Its competing phases and elements may have used any of our builds. Put on one zero, their energies agreed within 0.13 meV per atom in nine of ten, but about one magnetic run in fifty ended in another state."}, "notes": ["A learned potential took the relaxation's first steps, and DFT finished it. No distortion of lower symmetry was looked for, except any that an order of spins or orbitals brings, so the crystal may be unstable against one.", "The hull is built from a list of measured and predicted phases of these elements, in the same method. Most of those were relaxed by a learned potential and then loosely by DFT, which in a few left the potential's cell as it was.", "A label such as F1 counts that element's sites, in the structure's order.", "The formation energy is relative to bcc K, hcp Cd and F₂ molecules.", "The gap of a halide in r²SCAN is typically 25 to 35% too narrow, by our tests."], "values": {"formation_energy_eV_per_atom": -2.852, "energy_above_hull_meV_per_atom": 3, "cohesive_energy_eV_per_atom": 3.73, "band_gap_eV": 5.53, "gap_is_direct": false, "least_direct_gap_eV": 5.55, "density_g_per_cm3": 2.82, "volume_Å3_per_atom": 19.57, "magnetic_order": "none", "dimensions_of_bonding": 3, "is_polar": false, "nearest_neighbours_Å": {"Cd–F": 2.25, "K–F": 2.64}, "neighbours": {"K": "6 F (2 at 2.64 and 4 at 2.67 Å) [KF₆ octahedron, angles 73 to 107°]", "Cd": "6 F at 2.25 Å [CdF₆ octahedron]", "F1": "6 K at 2.64 Å", "F2": "1 Cd at 2.25 Å and 4 K at 2.67 Å"}, "shortest_distances_of_other_pairs_Å": {"K–K": 3.73, "K–Cd": 3.73}, "lowest_mixture_of_other_formulas": [{"formula": "KF", "space_group": "Fm-3m", "share_of_atoms": 0.667, "formation_energy_eV_per_atom": -2.929, "structure_is_from": "the Materials Project"}, {"formula": "KCdF3", "space_group": "Pnma", "share_of_atoms": 0.333, "formation_energy_eV_per_atom": -2.707, "structure_is_from": "the Materials Project"}], "energy_above_that_mixture_meV_per_atom": 3}, "structure": {"cell": {"a": 10.55}, "sites": [["K", "24d", 0, 0.25, 0.25], ["Cd", "4a", 0, 0, 0], ["F", "8c", 0.25, 0.25, 0.25], ["F", "24e", 0.2133, 0, 0]], "relaxed_in": "r²SCAN", "before_relaxation": {"source": "a calculated one, made by putting other elements into a structure from the Materials Project or the Crystallography Open Database and relaxing it with the learned potential PET-OMat", "space_group": "Fm-3m", "cell": {"a": 10.744}, "sites": [["K", "24d", 0, 0.25, 0.25], ["Cd", "4a", 0, 0, 0], ["F", "8c", 0.25, 0.25, 0.25], ["F", "24e", 0.2136, 0, 0]]}}, "notes_on_the_results": {"notes": ["Another structure of this formula, one from Alexandria in space group R-3, lies 30 meV per atom above the crystal.", "No moments survive from a start with parallel spins.", "The band gap is indirect, from X to Γ. The least direct gap lies at Γ."]}, "run_times": {"relaxation_and_ground_state": ["The learned potential PET-MAD, first guess at the structure, which DFT may not use (15 atoms): 13 s on 4 vCPUs (AMD EPYC).", "r²SCAN single point, 2 runs (15 atoms): 5 s (3×3×3 k-mesh, spin-polarised) and 9 s (5×5×5 k-mesh) on 4 vCPUs.", "r²SCAN relaxation (15 atoms, 3×3×3 k-mesh, 5 steps): 5 s on 4 vCPUs (AMD EPYC).", "r²SCAN single point with band energies, 2 runs (15 atoms, 3×3×3 k-mesh): 6 s (bands at 5 k-points) and 10 s (bands at 21 k-points) on 4 vCPUs (Intel Xeon).", "Together these used 3.2 vCPU-minutes."]}}